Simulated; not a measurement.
{"formula": "CaTaO2N", "space_group": "Pmc2_1", "property": "relaxed structure and ground state", "method": {"name": "MS2", "program": "VASP 6.6.1", "in_general": "The crystal is relaxed with density functional theory in VASP, a plane-wave PAW code, using MS2, a meta-GGA functional, with spin. DFT starts from a learned potential's guess (PET-MAD or PET-OMat) where that lies near the starting structure, and from the starting structure too where the guess goes far. A few collinear magnetic orders are tried wherever a moment survives, and the relaxation keeps the starting symmetry unless such an order lowers it. All this is at 0 K, for perfectly ordered crystals, without zero-point energy, spin–orbit coupling, a Hubbard U or long-range dispersion forces. VASP gives the energies, forces and stresses, and our own optimiser moves the atoms and the cell, with the stress corrected for the finite cutoff. In our tests, runs on one structure settled in states up to 0.17 eV per atom apart, and volumes were up to 8% too small.", "caveats": ["The real crystal has O and N mixed. This is an ordered model of it."]}, "values": {"volume_Å3_per_atom": 12.22, "density_g_per_cm3": 7.26, "formation_energy_eV_per_atom": -2.455, "band_gap_eV": 1.8, "least_direct_gap_eV": 1.85, "magnetic_order": "none"}, "structure": {"cell": {"a": 7.777, "b": 5.553, "c": 5.66}, "sites": [["Ca", "2a", 0, 0.2365, 0], ["Ca", "2b", 0.5, 0.2579, 0.0827], ["Ta", "4c", 0.2544, 0.2635, 0.5467], ["O", "2a", 0, 0.328, 0.5483], ["O", "2b", 0.5, 0.1521, 0.5036], ["O", "4c", 0.2034, 0.0382, 0.2361], ["N", "4c", 0.2954, 0.4655, 0.8154]], "relaxed_in": "MS2", "starting_structure": "a calculated one from the Materials Project", "before_relaxation": {"space_group": "Pmc2_1", "cell": {"a": 7.858, "b": 5.597, "c": 5.715}, "sites": [["Ca", "2a", 0, 0.2321, 0], ["Ca", "2b", 0.5, 0.2577, 0.0868], ["Ta", "4c", 0.2541, 0.2654, 0.5494], ["O", "2a", 0, 0.332, 0.5555], ["O", "2b", 0.5, 0.1533, 0.5084], ["O", "4c", 0.202, 0.0376, 0.2414], ["N", "4c", 0.296, 0.4643, 0.8212]]}}, "notes_on_the_results": {"notes": ["Relaxed CaTaO₂N: space group Pmc2_1, 20 atoms in the primitive cell, 12.22 Å³ per atom, 7.26 g/cm³", "Neighbours: Ca1 has 8 O (6 at 2.35 to 2.66 and 2 at 3.14 to 3.15 Å) and 2 N at 2.83 Å [2 more N at 3.35 Å]. Ca2 has 4 O (1 at 2.32, 1 at 2.45 and 2 at 2.75 Å) and 4 N (2 at 2.48 and 2 at 2.57 Å) [2 more O at 3.31 to 3.33 Å]. Ta has 2 N at 1.92 and 2.02 Å and 4 O at 2.01 to 2.19 Å [TaN₂O₄ octahedron, angles 84 to 97°]. O1 has 2 Ta at 2.01 Å (159° apart) and 4 Ca (2 at 2.43 to 2.61 and 2 at 3.14 to 3.15 Å). O2 has 2 Ta at 2.02 Å (142° apart) and 2 Ca at 2.32 and 2.45 Å. O3 has 2 Ta at 2.03 and 2.19 Å and 3 Ca (1 at 2.35, 1 at 2.66 and 1 at 2.75 Å). N has 2 Ta at 1.92 and 2.02 Å (158° apart) and 3 Ca (1 at 2.48, 1 at 2.57 and 1 at 2.83 Å). The shortest Ca–Ta distance is 3.24 Å, Ta–Ta 3.82 Å and Ca–Ca 3.86 Å.", "Formation energy: −2.455 eV per atom, from fcc Ca (space group Fm-3m), bcc Ta (space group Im-3m), O₂ molecules and N₂ molecules.", "Magnetism: no moments survive from a start with parallel spins.", "Band gap (MS2): 1.80 eV, indirect, from the zone-boundary point k = (0.5, 0, 0) to Γ. The least direct gap is 1.85 eV, at Γ. Here k is in the reciprocal axes of the conventional cell."]}, "run_times": {"this_calculation": ["The learned potential PET-MAD, first guess at the structure, which DFT may not use (20 atoms): 10 s on 4 vCPUs (AMD EPYC).", "VASP, MS2 single point, 2 runs (20 atoms): 8.2 min (90 k-points) and 27 min (24 k-points, spin-polarised, light settings) on 4 vCPUs (AMD EPYC).", "The learned potential PET-OMat, finite-difference Hessian to precondition DFT's relaxation (20 atoms): 12 s on 4 vCPUs (Intel Xeon).", "VASP, MS2 relaxation (20 atoms, 24 k-points, 3 steps): 4.2 min on 16 vCPUs (AMD EPYC).", "VASP, MS2 single point with band energies (20 atoms, 36 k-points, bands at 104 k-points): 9.1 min on 16 vCPUs (Intel Xeon).", "Together these used 5.9 vCPU-hours."]}}